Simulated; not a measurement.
{"formula": "TaAl3", "space_group": "I4/mmm", "property": "relaxed structure and ground state", "method": {"name": "r²SCAN+D4", "program": "dft", "in_general": "The crystal is relaxed with density functional theory in a plane-wave PAW code, using r²SCAN+D4, with spin. That is r²SCAN, a meta-GGA functional, with the D4 correction for dispersion forces. DFT starts from a learned potential's guess (PET-MAD or PET-OMat) where that lies near the starting structure, and from the starting structure too where the guess goes far. A few collinear magnetic orders are tried wherever a moment survives, and the relaxation keeps the starting symmetry unless such an order lowers it. All this is at 0 K, for perfectly ordered crystals, without zero-point energy, spin–orbit coupling or a Hubbard U. D4 adds an attraction between pairs of atoms, whose strength goes by their elements, their numbers of neighbours and their estimated charges, and a term for triples. For many elements the pairs' strength can change abruptly with the number of neighbours, which put steps of up to 40 meV per atom in the energies of their measured crystals as we scaled the cells. Such steps turned up with Be, Na, Mg, K, Ca, Cr, Mn, Fe, Co, Ni, Rb, Sr, Tc, Ru, Pd, In, Sn, Cs, Ba, Eu, Re, Os, Tl and Pb, though seldom with some of them. Smaller ones, of up to about 7 meV per atom, also turned up with some of the other elements, most often Mo and W."}, "structure": {"cell": {"a": 3.826, "c": 8.483}, "sites": [["Ta", "2a", 0, 0, 0], ["Al", "2b", 0, 0, 0.5], ["Al", "4d", 0, 0.5, 0.25]], "relaxed_in": "r²SCAN+D4", "starting_structure": "a measured one from the Crystallography Open Database", "before_relaxation": {"space_group": "I4/mmm", "cell": {"a": 3.841, "c": 8.54}, "sites": [["Ta", "2a", 0, 0, 0], ["Al", "2b", 0, 0, 0.5], ["Al", "4d", 0, 0.5, 0.25]]}}, "values": {"volume_Å3_per_atom": 15.52, "density_g_per_cm3": 7.0, "formation_energy_eV_per_atom": -0.372, "band_gap_eV": 0.0, "magnetic_order": "none"}, "measured": ["Measured at an unlisted temperature: a = 3.841 Å and c = 8.540 Å (Condron et al., Inorganic Chemistry, 2003; COD 4312726). The relaxed volume is 1.4% smaller."], "notes_on_the_results": {"notes": ["Relaxed TaAl₃: space group I4/mmm, 4 atoms in the primitive cell, 15.52 Å³ per atom, 7.00 g/cm³", "Neighbours: Ta has 12 Al (4 at 2.71 and 8 at 2.86 Å) [cuboctahedron]. Al1 has 4 Ta at 2.71 Å and 8 Al at 2.86 Å [cuboctahedron]. Al2 has 8 Al (4 at 2.71 and 4 at 2.86 Å) and 4 Ta at 2.86 Å [cuboctahedron]. The shortest Ta–Ta distance is 3.83 Å.", "Formation energy: −0.372 eV per atom, from bcc Ta (space group Im-3m) and fcc Al (space group Fm-3m).", "Magnetism: no moments survive from a start with parallel spins.", "Band gap (r²SCAN+D4): none, as the valence and conduction bands overlap, by at least 0.45 eV. The density of states at the Fermi level, averaged over about 0.1 eV, is 0.16 per eV per atom."]}, "run_times": {"this_calculation": ["r²SCAN+D4 single point, 3 runs (4 atoms): from 3 s (600 k-points, light settings) to 5 s (600 k-points, spin-polarised, light settings) on 4 vCPUs (AMD EPYC), summing to 12 s.", "r²SCAN+D4 relaxation (4 atoms, 600 k-points, 5 steps): 4 s on 4 vCPUs (AMD EPYC).", "r²SCAN+D4 relaxation (4 atoms, 3,456 k-points, 5 steps): 6 s on 16 vCPUs (AMD EPYC).", "r²SCAN+D4 single point with band energies, 3 runs (4 atoms, 800 k-points): from 3 s (bands at 32 k-points) to 9 s (bands at 301 k-points) on 4 vCPUs (AMD EPYC), summing to 18 s.", "r²SCAN+D4 single point with band energies (4 atoms, 800 k-points, bands at 991 k-points): 3 s on 16 vCPUs (AMD EPYC).", "Together these used 4.7 vCPU-minutes."]}}